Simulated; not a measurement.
{"formula": "AgCuF4", "space_group": "P2_1/c", "property": "magnetic ordering temperature, exchange couplings and magnons", "method": {"name": "r²SCAN+U (U = 3 eV on Cu) fit to collinear orders' energies, with a classical Monte Carlo", "program": "The DFT code and UppASD 6.0.2", "known_error": "Our tests had too few crystals with such spins to give its error."}, "notes": ["The couplings are from the energies of collinear orders, with the relaxed crystal held. 27 runs were made, in cells of up to 24 atoms. The k-meshes have 32 to 60 points.", "The Curie–Weiss temperature is much rougher than an ordering temperature, and can have the wrong sign where couplings compete.", "With the same couplings, quantum spins S would have mean-field and Curie–Weiss temperatures (S + 1)/S times as large as these classical ones.", "With a U the couplings and magnons may still be too strong. Classical spins order too low, which can hide that in the temperature.", "The remaining notes are on the crystal's structure and ground state.", "r²SCAN+U can choose the wrong magnetic order, or give one to a crystal that really has none.", "Where Cu is beyond divalent, the gap and the moments can be false: r²SCAN with a U gave both to LaCuO₃, whose films are paramagnetic metals (Wang et al., arXiv:2504.07369, 2025)."], "caution": "Some of these results are doubtful; see the notes after them.", "values": {"neel_temperature_K": null}, "structure": {"cell": {"a": 5.592, "b": 5.118, "c": 5.846, "beta": 108.72}, "sites": [["Ag", "2a", 0, 0, 0], ["Cu", "2d", 0.5, 0, 0.5], ["F", "4e", 0.1867, 0.1768, 0.4272], ["F", "4e", 0.3489, 0.6852, 0.7029]], "relaxed_in": "r²SCAN+U (U = 3 eV on Cu)", "starting_structure": "a calculated one, made by putting other elements into a structure from the Materials Project or the Crystallography Open Database and relaxing it with the learned potential PET-OMat"}, "ground_state": {"method": "r²SCAN+U", "program": "dft", "energy_above_hull_meV_per_atom": 18, "magnetic_order": "antiferromagnetic"}, "notes_on_the_results": {"notes": ["Without a U, this fit gave KCuF₃ five times its measured temperature, so with spins on Cu none of the figures below is given as a value.", "They are fitted to E = −Σ J e·e over pairs of unit vectors, so a positive J favours parallel spins. There are 16 couplings, out to 6.2 Å, which take in those of longer bonds. Of the couplings, 7 are too small to tell from none, and taken as none. The fit has no separate term for one bond within that reach. The fit misses the energies by 0.13 meV per spin, where those energies span 46 meV per spin. The spins are Ag 1.0 and Cu 1.0 μB, by the orders' net moments. Divalent silver is like divalent copper, for which KCuF₃ came out over four times too warm, and it has hardly been tested here.", "The chief couplings in meV, each with the first atom's number of such neighbours and how their spins lie: Ag–Cu +0.37 (2 at 3.33 Å, half opposed), −21.2 (2 at 3.79 Å, opposed), +1.5 (2 at 3.79 Å, parallel), +0.25 (2 at 4.65 Å, half opposed); Ag–Ag +0.8 (4 at 3.88 Å, half opposed), −0.43 (2 at 5.12 Å, opposed), −0.9 (2 at 5.59 Å, opposed), +0.14 (4 at 5.99 Å, half opposed); Cu–Cu +0.5 (4 at 3.88 Å, half opposed).", "All of one atom's couplings add up to: Ag +47.9, Cu +45.3 meV. In such a sum each counts as positive where it favours this order. In the model, parallel spins lie 42 meV per spin above this order, with the structure held.", "This order isn't quite stable in the model, but cooling it in UppASD finds nothing that is lower by a thousandth of its energy.", "In a classical Monte Carlo (UppASD) it orders at 39 K, against 180 K in mean field. In one direction its order has next to no stiffness, since its layers or chains are hardly coupled or since couplings cancel, and a lone layer or chain of such spins never quite orders. So the Monte Carlo's figure is only an estimate: the temperature at which the order spreads across the finite sample that was simulated, or across one of its layers. Whether and where the real crystal orders would depend on its anisotropy and on quantum fluctuations, which are left out. The Curie–Weiss temperature is −142 K.", "Magnons, by UppASD's linear spin-wave theory without anisotropy: their band is 100 meV wide, and long waves travel at 38 km/s in the fastest direction. The long waves' speed in the slowest direction couldn't be settled.", "The remaining notes are on the crystal's structure and ground state.", "The crystal has moments on Ag, which has no U, and in our tests on such compounds the gap in r²SCAN+U was typically a third of HSE06's."]}, "run_times": {"this_property": ["r²SCAN+U single point, 26 runs (spin-polarised): from 17 s (12 atoms, 60 k-points) to 81 s (24 atoms, 32 k-points) on 4 vCPUs (AMD EPYC), summing to 17 min.", "r²SCAN+U single point (24 atoms, 32 k-points, spin-polarised): 16 s on 16 vCPUs (AMD EPYC).", "UppASD, classical Heisenberg Monte Carlo temperature scan with the model's ground state and spin waves (8 spins and 64 couplings per cell, supercells of some thousands of spins): 79 s on 16 vCPUs (AMD EPYC).", "Together these used 92 vCPU-minutes."]}}